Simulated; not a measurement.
{"formula": "Zr3NiIr2Al3", "space_group": "P-62m", "property": "electric field gradients and quadrupole couplings", "method": {"name": "r²SCAN", "program": "our DFT code", "known_error": "These runs use's own PAW data, which differ from the ground state's."}, "notes": ["The gradients are for atoms at rest. Vzz is the tensor's principal value of largest size. A coupling is the size of eQVzz/h, for the isotope's tabulated quadrupole moment Q (Stone, IAEA, INDC(NDS)-0833, 2021).", "Spin–orbit coupling is left out, which can move the gradients at and beside Ir. In our tests it moved some heavy elements' by next to nothing, and Bi's in Bi₂Se₃ by over half."], "caution": "Some of these results are doubtful; see the notes after them.", "structure": {"cell": {"a": 7.117, "c": 3.452}, "sites": [["Zr", "3f", 0.404, 0, 0], ["Ni", "1a", 0, 0, 0], ["Ir", "2d", "1/3", "2/3", 0.5], ["Al", "3g", 0.7535, 0, 0.5]], "relaxed_in": "r²SCAN", "starting_structure": "a calculated one from the Open Quantum Materials Database"}, "values": {"sites": {"Zr": {"Vzz_1e21_V_per_m2": 6.49, "asymmetry": 0.32, "isotope": "91Zr", "quadrupole_coupling_size_MHz": 27.6, "highest_NQR_line_MHz": 8.12}, "Ni": {"Vzz_1e21_V_per_m2": 2.77, "asymmetry": 0.0, "isotope": "61Ni", "quadrupole_coupling_size_MHz": 10.9, "highest_NQR_line_MHz": 5.43}, "Ir": {"Vzz_1e21_V_per_m2": 43.7, "asymmetry": 0.0, "Vzz_axis": "along c", "isotope": "191Ir", "quadrupole_coupling_size_MHz": 862, "highest_NQR_line_MHz": 431}, "Al": {"Vzz_1e21_V_per_m2": 0.9, "asymmetry": 0.53, "isotope": "27Al", "quadrupole_coupling_size_MHz": 3.19, "highest_NQR_line_MHz": 0.912}}}, "ground_state": {"method": "r²SCAN", "program": "our DFT code", "energy_above_hull_meV_per_atom": 12, "magnetic_order": "none"}, "notes_on_the_results": {"notes": ["By Löwdin's projections in our DFT code, Ir's d orbitals hold 8.02 electrons, and dxy + dx²−y² − (dxz + dyz)/2 − dz² is +0.02, with z along the axis of Vzz. These counts move charge from anions to cations, so they compare only between sites with like neighbours, and to about 0.03 electron. A positive imbalance makes Vzz more positive, but uneven p orbitals, which aren't counted, often outweigh it.", "The gradient at Ir is less sure than the known error says.", "The gradient at Ni is less sure than the known error says. In our repeats of gradients over 0.3 × 10²¹ V/m² that passed our other checks, our DFT code's and VASP's sizes differed by over a quarter at 17 of 48 sites of Ni, against 4% of the sites of most other elements.", "At Zr, Ni and Al, a coarser mesh of k-points may change the gradient by up to a quarter, or by 0.04 × 10²¹ V/m² where it is small."]}, "run_times": {"this_property": ["Our DFT code, r²SCAN single point with electric field gradients (9 atoms, 3,456 k-points): 75 s on 4 vCPUs (Intel Xeon).", "Our DFT code, r²SCAN single point with electric field gradients on a coarser k-mesh as a check (9 atoms, 1,458 k-points): 60 s on 4 vCPUs (Intel Xeon).", "Our DFT code, r²SCAN single point (9 atoms, 686 k-points): 31 s on 4 vCPUs (AMD EPYC).", "Together these used 11 vCPU-minutes."]}}